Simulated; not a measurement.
{"what": "The passage of one Cd atom through monolayer 1T-ZrS₂ with two S vacancies, one in each face and as close as they can be.", "series": ["Metals through monolayer 1T-ZrS₂ with two S vacancies, one in each face and as close as they can be (the metal changes)", "Cd through openings in monolayer 1T-ZrS₂ (the opening changes)", "Cd through sheets with two chalcogen vacancies, one in each face and as close as they can be (the sheet changes)"], "method": "Plane-wave PAW DFT in our DFT code, with a smooth cutoff about 390 eV, Gaussian smearing of 0.01 eV, a dipole correction and a search for lower electronic states at each minimum and top. Structures, and every value that names no other method, are from r²SCAN+rVV10 on Γ alone, at its own lattice constant. The values of HSE06+rVV10, rev-vdW-DF2, RPBE are single points at those structures, and not their own minima or saddles. HSE06's rVV10 has our DFT code's own fitted damping. RPBE has no dispersion. Each value under energies includes the change that r²SCAN+rVV10 gave on a Γ-centred 3×3 k-mesh. The periodic cell is neutral, with one guest, and the sheet free-standing, with no substrate, metal film or field. Energies are static, with no zero-point or thermal terms, and with collinear spin and no spin–orbit coupling.", "search": "The learned potential PET-MAD-S 1.6 proposed the structures: it dropped the atom on up to ten spots of each face (or of one, where they're alike) and put it at 16 random places in the sheet, all within 3.4 Å of the defect's middle, and relaxed 13 ways through, of which 2 had their minima relaxed in DFT. The minima and tops given here were then relaxed in r²SCAN+rVV10, with every atom free and the cell fixed, the tops by a climbing elastic band. The atom was also dropped into the widest channel in r²SCAN+rVV10 itself. The path is the lowest over all those hops, which may be joined through copies by symmetry. Hops that looked far lower than the highest weren't climbed. No path was tried on which the atom stays behind in place of one of the sheet's, so a lower route may exist.", "lab_check": "The barriers are unchecked, as we found no measured one for a metal's passage through a known opening. Against related measurements, mostly on supported sheets or bulk crystals, r²SCAN+rVV10 missed two of our marks. Taking a top under the free atom's energy plus 0.3 eV as passable, it gave 4 of 5 reported outcomes (3 of them inferred with DFT's help), but not the only one that was blocked, Au at bilayer silica. For K on graphene it gave a binding 46% (0.46 eV) stronger, and a height just over 7% lower, than those on graphite, against marks of 25% and 7%. It met our marks on 6 bond lengths in graphene's holes (1.2% off on average; 4 are EXAFS fits of N-doped carbon powders) and on adatoms' sites and magnetism (5 of 6 right, but not Co's site).", "known_errors": "The search can miss a lower path or minimum. A second one, with other random starts and twice the effort, moved 5 of 58 random cases' barriers by over 0.1 eV: one down by 0.4 eV (53%), and four up by 8 to 14%. Another learned potential led DFT to a barrier over 0.1 eV lower in 2 of 27 (by 4 to 5%), and to such a deeper minimum in 1 of 28 (by 7% of its binding). Cells about twice as large moved 10 barriers by 0.05 eV on average (1.5% of their mean, but 45% of the smallest), and their binding energies by up to 7%, though the cases that depend most on the k-mesh weren't among them. In 4 cases VASP, on the same structures, differed by up to 0.02 eV in the barrier (at most 8%) and up to 0.13 eV in the binding energy (29% of that one).", "definitions": "A minimum counts if the guest has pulled none of the sheet's atoms from its place and lies within 4.2 Å of the defect's axis, or else only where no other was found. A landing is the lowest such one that an atom dropped from that side relaxed into, which can lie within the sheet, or at which the proposed paths stopped at over 1.9 Å from the middle on that side, if the way from there has the same top. A barrier is the path's top over that landing, so it leaves out the energy to get away again afterwards. The binding energy is the free atom's and the empty sheet's, less that of the deepest minimum that counts, which needn't lie on the path. A height is over the sheet's middle plane, as that lies about the atom. The solid metal is hcp Cd.", "empty_sheet": {"cell": "Zr16S30", "unstrained_lattice_constant_A": 3.678, "faces_are_alike": true, "widest_straight_channel_radius_to_the_nuclei_A": 2.24, "cell_moment_muB": {"r²SCAN+rVV10": 2.0, "HSE06+rVV10": 2.0, "rev-vdW-DF2": 2.0, "RPBE": 2.0}, "about_the_moments": "On the finer k-mesh r²SCAN+rVV10 gives the cell 2.22 μB, so these moments, and the splitting of any levels, come partly from the coarser one.", "highest_filled_and_lowest_empty_level_from_the_upper_vacuum_eV": {"r²SCAN+rVV10": [-5.22, -5.12], "HSE06+rVV10": [-5.25, -4.98]}, "about": "This is the lowest form that was found from starts near the plain cut. One whose atoms have hopped to other sites could be lower.", "largest_move_as_the_opening_relaxed_A": 0.41}, "free_atom_moment_muB": {"r²SCAN+rVV10": 0.0, "HSE06+rVV10": 0.0, "rev-vdW-DF2": 0.0, "RPBE": 0.0}, "energies": {"barrier_from_above_eV": {"r²SCAN+rVV10": 1.63, "HSE06+rVV10": 1.56, "rev-vdW-DF2": 1.55, "RPBE": 1.86}, "binding_energy_eV": {"r²SCAN+rVV10": 1.11, "HSE06+rVV10": 1.07, "rev-vdW-DF2": 0.95, "RPBE": 0.37}, "top_over_the_free_atom_eV": {"r²SCAN+rVV10": 0.52, "HSE06+rVV10": 0.49, "rev-vdW-DF2": 0.6, "RPBE": 1.49}, "deepest_minimum_over_the_solid_metal_eV": {"r²SCAN+rVV10": 0.22}, "top_over_the_solid_metal_eV": {"r²SCAN+rVV10": 1.84}, "deepest_minimum_over_an_adatom_on_the_perfect_sheet_eV": {"r²SCAN+rVV10": -0.81, "HSE06+rVV10": -0.85, "rev-vdW-DF2": -0.76, "RPBE": -0.59}, "top_over_an_adatom_on_the_perfect_sheet_eV": {"r²SCAN+rVV10": 0.82, "HSE06+rVV10": 0.71, "rev-vdW-DF2": 0.79, "RPBE": 1.27}}, "agreement": {"barrier_from_above": "The 4 functionals span 0.31 eV (19% of r²SCAN+rVV10's value), and agree on the sign.", "binding_energy": "The 4 functionals span 0.74 eV (67% of r²SCAN+rVV10's value), and agree on the sign.", "top_over_the_free_atom": "The 4 functionals span 1.00 eV (192% of r²SCAN+rVV10's value), and agree on the sign."}, "rates": {"about": "log₁₀ of the passages a second of an atom at the upper landing, by Arrhenius's law with an assumed, and not calculated, attempt frequency of 10¹³ per second. It leaves out getting away on the far side, and the atom's leaving by easier ways.", "at_100_C": {"r²SCAN+rVV10": -9.0, "HSE06+rVV10": -8.1, "rev-vdW-DF2": -7.9, "RPBE": -12.1, "spread_in_decades": 4.2}, "at_400_C": {"r²SCAN+rVV10": 0.8, "HSE06+rVV10": 1.3, "rev-vdW-DF2": 1.4, "RPBE": -0.9, "spread_in_decades": 2.3}}, "landing_from_above": {"height_A": 2.02, "nearest_neighbours_A": {"Zr": [3.15, 3.15, 3.24]}, "guest_hirshfeld_moment_muB": 0.07, "guest_bader_charge_e": 0.07, "largest_move_of_a_sheet_atom_A": 0.1, "cell_moment_muB": {"r²SCAN+rVV10": 0.0, "HSE06+rVV10": 0.0, "rev-vdW-DF2": 0.0, "RPBE": 0.0}, "about_the_moments": "On the finer k-mesh r²SCAN+rVV10 gives the cell 0.44 μB, so these moments, and the splitting of any levels, come partly from the coarser one.", "highest_filled_and_lowest_empty_level_from_the_upper_vacuum_eV": {"r²SCAN+rVV10": [-4.97, -4.81], "HSE06+rVV10": [-5.0, -4.65]}}, "top_of_the_path": {"height_A": -0.04, "nearest_neighbours_A": {"S": [2.63, 2.63], "Zr": [2.69, 2.69, 2.97]}, "guest_hirshfeld_moment_muB": 0.0, "guest_bader_charge_e": -0.02, "largest_move_of_a_sheet_atom_A": 0.45, "cell_moment_muB": {"r²SCAN+rVV10": 0.0, "HSE06+rVV10": 0.0, "rev-vdW-DF2": 0.0, "RPBE": 0.0}, "highest_filled_and_lowest_empty_level_from_the_upper_vacuum_eV": {"r²SCAN+rVV10": [-5.36, -5.09], "HSE06+rVV10": [-5.41, -4.97]}, "energy_of_bending_the_sheet_alone_eV": 0.6}, "path": {"about": "From above to below, in r²SCAN+rVV10, without the finer mesh. Energies count from the landing from above, and the images' include the smearing's entropy.", "steps": [{"minimum_eV": 0.0, "height_A": 2.02, "nearest_neighbours_A": {"Zr": [3.15, 3.15, 3.24]}}, {"hop": "climbed", "top_eV": 1.74, "images_height_A": [2.02, 1.56, 0.79, -0.04, -0.53, -1.1, -1.55, -1.85, -2.02], "images_eV": [0.0, 0.16, 1.07, 1.74, 1.46, 0.71, 0.2, 0.02, 0.0], "images_cell_moment_muB": [0.0, 0.0, 0.0, 0.0, 0.0, 0.0, 0.0, 0.0, 0.0]}, {"minimum_eV": 0.0, "height_A": -2.02, "nearest_neighbours_A": {"Zr": [3.15, 3.15, 3.24]}}], "crosses_this_far_from_the_axis_A": 0.6}, "structures": {"about": "Cartesian positions in Å, from r²SCAN+rVV10, of the guest and of 24 of the sheet's atoms about its way.", "cell": [[14.714, 0.0, 0.0], [-7.357, 12.742, 0.0], [0.0, 0.0, 17.0]], "empty": ["Zr -1.08 1.88 0.00", "Zr -2.81 4.87 0.00", "S -0.90 3.76 1.49", "S -2.80 2.66 -1.49", "Zr 2.81 -4.87 0.00", "Zr 1.08 -1.88 0.00", "S 2.80 -2.66 1.49", "S 0.90 -3.76 -1.49", "Zr 3.03 1.75 -0.27", "S 4.54 0.57 1.35", "S 2.62 -0.50 -1.39", "Zr 0.93 4.80 -0.05", "S 2.76 3.65 1.35", "S 0.88 2.52 -1.39", "Zr 4.62 -1.59 -0.05", "S 4.75 2.74 -1.58", "S -4.75 -2.74 1.58", "Zr -4.62 1.59 0.05", "S -2.62 0.50 1.38", "S -4.54 -0.57 -1.35", "Zr -0.93 -4.80 0.05", "Zr -3.03 -1.75 0.27", "S -0.88 -2.52 1.39", "S -2.76 -3.65 -1.35"], "landing_from_above": ["Cd 0.88 0.51 1.96", "Zr -1.07 1.92 -0.07", "Zr -2.81 4.86 -0.02", "S -0.88 3.75 1.49", "S -2.85 2.68 -1.52", "Zr 2.81 -4.86 -0.02", "Zr 1.12 -1.89 -0.07", "S 2.81 -2.64 1.49", "S 0.90 -3.81 -1.52", "Zr 2.94 1.70 -0.24", "S 4.53 0.56 1.39", "S 2.69 -0.52 -1.45", "Zr 0.93 4.82 -0.06", "S 2.75 3.64 1.39", "S 0.89 2.59 -1.45", "Zr 4.64 -1.60 -0.05", "S 4.71 2.72 -1.53", "S -4.73 -2.73 1.60", "Zr -4.64 1.60 0.05", "S -2.59 0.53 1.36", "S -4.53 -0.57 -1.35", "Zr -0.93 -4.81 0.05", "Zr -3.02 -1.75 0.27", "S -0.83 -2.50 1.36", "S -2.76 -3.64 -1.35"], "top_of_the_path": ["Cd 0.51 0.30 -0.03", "Zr -1.36 2.22 0.06", "Zr -2.88 4.98 0.02", "S -0.94 3.98 1.62", "S -2.99 2.81 -1.56", "Zr 2.87 -4.99 0.02", "Zr 1.24 -2.29 0.06", "S 2.98 -2.81 1.62", "S 0.94 -4.00 -1.57", "Zr 3.08 1.78 -0.33", "S 4.52 0.59 1.32", "S 2.62 -0.62 -1.32", "Zr 0.90 4.87 0.05", "S 2.77 3.62 1.33", "S 0.77 2.58 -1.32", "Zr 4.67 -1.66 0.05", "S 4.78 2.76 -1.63", "S -4.68 -2.70 1.53", "Zr -4.68 1.63 0.00", "S -2.68 0.58 1.36", "S -4.51 -0.56 -1.38", "Zr -0.93 -4.87 0.00", "Zr -2.96 -1.71 0.24", "S -0.84 -2.61 1.35", "S -2.74 -3.63 -1.38"]}, "run_times": ["relaxation with r²SCAN+rVV10 in our DFT code (3 atoms): 7 s on 8 vCPUs (AMD EPYC).", "starting structures, relaxed by the learned potential PET-MAD-S 1.6 (46 atoms): 48 s on 4 vCPUs (AMD EPYC).", "r²SCAN+rVV10 relaxations in our DFT code, with searches for lower electronic states, 19 runs (46 to 47 atoms): 99 to 474 s each on 16 vCPUs (AMD EPYC).", "a search for resting places and paths, by the learned potential PET-MAD-S 1.6 (47 atoms): 180 s on 8 vCPUs (AMD EPYC).", "r²SCAN+rVV10 climbing elastic band in our DFT code, with a search for lower electronic states at its top, 2 runs (47 atoms): 376 to 780 s each on 16 vCPUs (AMD EPYC, AMD EPYC 9755).", "single points in our DFT code, with searches for lower electronic states, by r²SCAN+rVV10, rev-vdW-DF2, RPBE, 4 runs (1 to 47 atoms): 16 to 1,248 s each on 16 vCPUs (AMD EPYC, AMD EPYC 9755, Intel Xeon).", "HSE06+rVV10 single point in our DFT code, started from r²SCAN+rVV10's, with searches for lower electronic states, 3 runs (1 to 47 atoms): 13 to 49 s each on one H100.", "single points in our DFT code, with searches for lower electronic states, by r²SCAN+rVV10 (46 atoms): 66 s on 16 vCPUs (Intel Xeon).", "HSE06+rVV10 single point in our DFT code, started from r²SCAN+rVV10's, with searches for lower electronic states (46 atoms): 45 s on one H200.", "r²SCAN+rVV10 relaxation of the solid metal in our DFT code (2 atoms): 7 s on 8 vCPUs (AMD EPYC)."]}